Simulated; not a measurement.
{"formula": "La3MnFeS7", "space_group": "P6_3", "property": "band gap", "method": {"name": "HSE06, without phonons or spin–orbit coupling", "program": "dft", "known_error": "In our tests on 44 magnetic insulators of 3d metals, HSE06 missed the measured gap, mostly an edge of absorption, by 0.7 eV on average, and was usually too wide."}, "notes": ["HSE06's band edges were sought on its k-mesh, at points where the ground state's bands lie at or near their edges, and where its own levels pointed to a narrower gap. So a place that symmetry doesn't fix is usually taken from those bands, and is only rough.", "HSE06 can open a false gap in a magnetic chalcogenide, pnictide or intermetallic compound of V, Cr, Fe, Co or Ni that is really a metal, or make a real gap far too wide: in one of our tests three times the measured one.", "Coordinates of k are in the reciprocal axes of the conventional cell.", "The remaining notes are on the crystal's structure and ground state.", "r²SCAN can choose the wrong magnetic order, or give one to a crystal that really has none."], "structure": {"cell": {"a": 10.28, "c": 6}, "sites": [["La", "6c", 0.1396, 0.3755, 0], ["Mn", "2a", 0, 0, 0.2261], ["Fe", "2b", "1/3", "2/3", 0.5844], ["S", "2b", "1/3", "2/3", 0.2129], ["S", "6c", 0.0871, 0.2335, 0.4689], ["S", "6c", 0.1012, 0.5828, 0.7249]], "relaxed_in": "r²SCAN", "starting_structure": "a calculated one from the Materials Project"}, "values": {"band_gap_eV": 2.32, "gap_type": "indirect, but nearly direct", "valence_top_at": "near k = (0, 0, 0.43)", "conduction_bottom_at": "M", "least_direct_gap_eV": 2.33, "least_direct_gap_at": "M"}, "ground_state": {"method": "r²SCAN", "program": "dft", "energy_above_hull_meV_per_atom": 0, "band_gap_eV": 1.2, "magnetic_order": "antiferromagnetic"}, "run_times": {"this_property": ["HSE06 single point with band energies (24 atoms, 16 k-points, bands at 4 k-points, spin-polarised): 2.5 min on 16 vCPUs (AMD EPYC)."]}}